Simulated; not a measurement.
{"formula": "HfPd8Sn2", "space_group": "C2/m", "property": "optical response and colour of a metal", "method": {"name": "r²SCAN", "program": "dft", "known_error": "In our tests on 21 metals, its reflectance near 633 nm missed the measured one by 4 percentage points in the median, but by 19 to 28 in copper, TiN and AuAl₂, and in an earlier test by 38 in VN."}, "notes": ["The spectrum is that of independent particles, without local fields or spin–orbit coupling. The free electrons' damping isn't calculated, but taken as 0.1 eV. The transitions between bands are smeared by 0.1 eV, and their lifetimes, which would smooth peaks and dips, are left out.", "A reflectance is a flat surface's at normal incidence, and the colour is that of its mirror reflection in daylight. They and ε are means over polarisations. The film is free-standing and has that mean ε, and the sunlight is AM1.5G. The sphere is far smaller than the wavelength, and a value for a range is a mean over photon energy.", "The lowest plasmon is taken as the first energy at which ε₁ rises through zero with an ε₂ under 2, or under 5 if that zero is sharp."], "values": {"unscreened_plasma_energy_of_free_electrons_eV": 3.52, "least_unscreened_plasma_energy_over_polarisations_eV": 3.14, "polarisation_of_plasmon_and_onset": "in the direction in which the crystal conducts best", "lowest_plasmon_eV": null, "interband_onset_eV": null, "reflectance_percent": {"450 nm": 52, "550 nm": 53, "633 nm": 53, "650 nm": 53}, "permittivity_at_633_nm": {"ε1": 0.7, "ε2": 20}, "interband_ε2": {"0.5 eV": 95, "0.75 eV": 60, "1 eV": 38, "1.25 eV": 23, "1.5 eV": 20, "2 eV": 20, "3 eV": 14, "5 eV": 7.6}, "colour_CIELAB": {"L*": 78, "a*": -1, "b*": 0, "C*": 1}, "sunlight_absorbed_by_an_opaque_piece_percent": 41, "daylight_through_a_10_nm_film_percent": 23, "width_of_hyperbolic_range_eV": 0.0, "absorption_of_a_small_sphere_in_water_um2_per_um3": {"400 to 700 nm": 15, "700 to 1350 nm": 6.0}, "mean_interband_ε2_from_800_to_2500_nm": 44}, "structure": {"cell": {"a": 14.455, "b": 4.082, "c": 6.515, "beta": 110.49}, "sites": [["Hf", "2a", 0, 0, 0], ["Pd", "4i", 0.0953, 0, 0.4511], ["Pd", "4i", 0.1754, 0, 0.9216], ["Pd", "4i", 0.3546, 0, 0.7973], ["Pd", "4i", 0.464, 0, 0.2641], ["Sn", "4i", 0.2914, 0, 0.3376]], "relaxed_in": "r²SCAN", "starting_structure": "a calculated one from the Alexandria database"}, "ground_state": {"method": "r²SCAN", "program": "dft", "energy_above_hull_meV_per_atom": 76, "magnetic_order": "none"}, "notes_on_the_results": {"notes": ["The free electrons' plasma energy is 3.52 eV (3.8 along b, 3.6 nearly perpendicular to the ab plane and 3.1 at 5° from a). The plasmon is given for light polarised in the direction in which the crystal conducts best. That polarisation's ε₁ first rises through zero at 1.54 eV, but with an ε₂ of 17 that is too damped to count as a plasmon. That polarisation has no plasmon up to 24 eV.", "For light polarised in the direction in which the crystal conducts best, the ε₂ of the transitions between bands is already over 1 at 0.3 eV, the lowest energy that is looked at, so no onset is given.", "At 633 nm, by axis, ε is −3.6 + 21i nearly perpendicular to the bc plane, 2.3 + 20i along b and 3.4 + 19i at 5° from c. Depending on the polarisation, the reflectance runs from 51 to 57%, a contrast of 6 points.", "The absorption of a small sphere of it in water has no strong, clear peak between 0.5 and 5 eV, but rises to 64 μm² per μm³ by 5 eV. The sphere's plasmon needs ε₁ near −3.5 and a small ε₂.", "From 1.55 eV to 2.67 eV, ε₁ is negative for one polarisation and positive for another, and that is the widest of several such stretches. But to count as hyperbolic it has to be larger in size than ε₂ in both, and no such range is 0.05 eV wide. Within that stretch it comes nearest at 1.88 eV, where ε is −4.0 + 22i perpendicular to the bc plane and 3.5 + 19i along c."]}, "run_times": {"this_property": ["r²SCAN single point with independent-particle optics (11 atoms, 384 k-points, 200 bands, k·p interpolation between the k-points): 1.9 min on 16 vCPUs (Intel Xeon)."]}}